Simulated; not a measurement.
{"material": "monolayer TiS₃ on Sn(100)", "family": "contacts to monolayer semiconductors", "design": {"channel": "TiS3", "contact": "Sn", "face": null}, "system": "monolayer TiS₃ on Sn(100)", "channel": "TiS₃", "contact": "Sn", "contact_structure": "white tin", "contact_face": "(100)", "method": "One unstrained sheet on a slab of the contact, relaxed in r²SCAN+rVV10 by our DFT code, with 0.1 eV of Gaussian smearing, from a structure that the learned potential PET-MAD had chosen and relaxed. The free sheet's HSE06 band edges, with spin–orbit shifts from r²SCAN in VASP, are placed by the electrostatic potential at the sheet's innermost atoms. The values are the cells' weighted mean.", "check_against_measurements": {"summary": "Against published spectra of 18 monolayers on clean conductors (such as those of Bruix et al.), hole barriers were 0.20 eV off (root mean square, and 0.64 at worst), and the change from one channel to another 0.13 eV off, while three monolayer transistors' electron barriers (Xing et al. and Liu et al.) were 0.16 to 0.63 eV under the calculated ones. The change from one contact to another is much less sure: in those spectra it was 0.23 eV off, no better than predicting no change (0.20), and in devices, mostly of thicker flakes that were calculated as one sheet, it was 0.34 eV off against 0.42, a gain that rests on one laboratory's series, with only 5 of 14 large calculated changes measured at half their size or more. One more measured contact gave no result, as its relaxation didn't settle. A later comparison, with one spectrum each of MoSSe, WSSe, PtTe₂, phosphorene, arsenene and PbI₂ (such as that of Sakano et al.), was worse: their hole barriers were 0.38 eV off (0.73 for phosphorene), and a change of channel 0.41 eV, against 0.73 for predicting none. Beyond those, only the dichalcogenides of Mo and W, PtSe₂, InSe and GaSe were compared. The other properties, the metallic compounds and most of the other contacts weren't.", "properties": {"electron barrier": {"bar": "missed, with an error of 0.23 eV in a change of contact in spectra, against 0.20 for predicting no change, though it met the bar in devices and, over all the spectra, for a change of channel", "least_change_taken_as_resolved": "0.45 eV"}, "hole barrier": {"bar": "missed, with an error of 0.23 eV in a change of contact in spectra, against 0.20 for predicting no change, though it met the bar in devices and, over all the spectra, for a change of channel", "least_change_taken_as_resolved": "0.45 eV"}}, "failed": {"a barrier's change between two contacts, against spectra": "an error in a change of 0.23 eV, against a bar of 0.40 and 0.20 for predicting no change, though it beat that against devices"}}, "limits": "This is an ideal, clean and static contact to an undoped sheet, unlike a metal that is evaporated straight onto one. The free sheet's edges are moved rigidly, which leaves out the contact's screening of the gap and the mixing of their states. Barriers read from transistors can be far lower. Only pure Fe, Co and Ni have spin, and no charge density wave is looked for, though a contact's free top layer can relax into one. The sheet can shift one thin slab's work function by up to about 0.3 eV.", "definitions": "The electron barrier is the sheet's conduction edge less the Fermi level, and the hole barrier the Fermi level less its valence edge. The spacing is between the two facing planes of atoms. The work of separation parts the two without letting either relax.", "free_sheet": {"structure": "ZrSe₃ type", "lattice_A": [3.401, 5.006], "ionisation_energy_eV": 5.817, "electron_affinity_eV": 4.702}, "values": {"electron_barrier_eV": 0.232, "hole_barrier_eV": 0.883, "work_function_of_slab_underside_eV": 4.2, "vacuum_level_change_on_adding_sheet_eV": 0.77, "rigid_work_of_separation_J_per_m2": 0.429, "spacing_between_outer_planes_A": 3.309}, "cells": [{"contact_thickness": "4 planes", "contact_strains": [0.0247, -0.0037], "area_A2": 170.26, "weight": 0.5, "values": {"electron_barrier_eV": 0.227, "hole_barrier_eV": 0.888, "work_function_of_slab_underside_eV": 4.186, "vacuum_level_change_on_adding_sheet_eV": 0.787, "rigid_work_of_separation_J_per_m2": 0.416, "spacing_between_outer_planes_A": 3.337}, "largest_force_eV_per_A": 0.018, "structure_from_learned_potential": {"cell_A": [[-6.802, 10.012, 0.0], [-10.203, -10.012, 0.0], [0.0, 0.0, 31.559]], "symbols": ["Ti", "Ti", "S", "S", "S", "S", "S", "S", "Ti", "Ti", "S", "S", "S", "S", "S", "S", "Ti", "Ti", "S", "S", "S", "S", "S", "S", "Ti", "Ti", "S", "S", "S", "S", "S", "S", "Ti", "Ti", "S", "S", "S", "S", "S", "S", "Ti", "Ti", "S", "S", "S", "S", "S", "S", "Ti", "Ti", "S", "S", "S", "S", "S", "S", "Ti", "Ti", "S", "S", "S", "S", "S", "S", "Ti", "Ti", "S", "S", "S", "S", "S", "S", "Ti", "Ti", "S", "S", "S", "S", "S", "S", "Sn", "Sn", "Sn", "Sn", "Sn", "Sn", "Sn", "Sn", "Sn", "Sn", "Sn", "Sn", "Sn", "Sn", "Sn", "Sn", "Sn", "Sn", "Sn", "Sn", "Sn", "Sn", "Sn", "Sn", "Sn", "Sn", "Sn", "Sn", "Sn", "Sn", "Sn", "Sn", "Sn", "Sn", "Sn", "Sn", "Sn", "Sn", "Sn", "Sn", "Sn", "Sn", "Sn", "Sn", "Sn", "Sn", "Sn", "Sn", "Sn", "Sn", "Sn", "Sn", "Sn", "Sn", "Sn", "Sn", "Sn", "Sn", "Sn", "Sn", "Sn", "Sn", "Sn", "Sn", "Sn", "Sn", "Sn", "Sn", "Sn", "Sn", "Sn", "Sn"], "positions_A": [[-19.921, -1.219, 23.06], [-18.224, 1.283, 20.394], [-19.912, 0.229, 18.927], [-18.224, -0.205, 24.555], [-19.94, 2.27, 18.83], [-18.218, 2.767, 24.555], [-19.918, 1.29, 22.151], [-18.215, -1.218, 21.285], [-16.519, -6.225, 23.06], [-14.822, -3.716, 20.391], [-16.52, -4.736, 18.878], [-14.824, -5.21, 24.557], [-16.524, -2.696, 18.863], [-14.818, -2.24, 24.554], [-16.52, -3.72, 22.147], [-14.812, -6.222, 21.287], [-16.519, -1.22, 23.064], [-14.814, 1.285, 20.398], [-16.515, 0.285, 18.813], [-14.822, -0.206, 24.558], [-16.53, 2.325, 18.905], [-14.821, 2.766, 24.552], [-16.52, 1.278, 22.145], [-14.821, -1.216, 21.285], [-16.521, 3.786, 23.059], [-14.825, 6.299, 20.391], [-16.519, 5.264, 18.888], [-14.825, 4.801, 24.554], [-16.533, 7.303, 18.872], [-14.819, 7.771, 24.555], [-16.519, 6.289, 22.149], [-14.816, 3.789, 21.288], [-13.118, -6.224, 23.067], [-11.421, -3.72, 20.396], [-13.111, -4.732, 18.854], [-11.419, -5.21, 24.555], [-13.131, -2.691, 18.891], [-11.417, -2.239, 24.553], [-13.12, -3.724, 22.149], [-11.425, -6.226, 21.284], [-13.12, -1.22, 23.063], [-11.421, 1.284, 20.4], [-13.107, 0.268, 18.895], [-11.421, -0.205, 24.555], [-13.126, 2.31, 18.896], [-11.418, 2.767, 24.558], [-13.118, 1.286, 22.155], [-11.416, -1.217, 21.29], [-13.118, 3.788, 23.065], [-11.421, 6.294, 20.393], [-13.119, 5.287, 18.856], [-11.422, 4.802, 24.558], [-13.124, 7.327, 18.866], [-11.416, 7.772, 24.553], [-13.121, 6.291, 22.147], [-11.418, 3.788, 21.287], [-9.716, -1.218, 23.063], [-8.014, 1.285, 20.395], [-9.708, 0.246, 18.874], [-8.02, -0.206, 24.559], [-9.733, 2.288, 18.85], [-8.015, 2.767, 24.554], [-9.714, 1.285, 22.149], [-8.013, -1.216, 21.284], [-9.719, 3.787, 23.066], [-8.023, 6.294, 20.394], [-9.716, 5.26, 18.88], [-8.02, 4.802, 24.555], [-9.734, 7.3, 18.88], [-8.017, 7.772, 24.553], [-9.719, 6.288, 22.15], [-8.022, 3.788, 21.289], [-6.317, -1.221, 23.066], [-4.616, 1.286, 20.401], [-6.31, 0.306, 18.821], [-4.618, -0.206, 24.556], [-6.32, 2.345, 18.936], [-4.617, 2.767, 24.555], [-6.317, 1.279, 22.152], [-4.621, -1.217, 21.288], [0.476, 0.172, 15.651], [-4.48, 4.631, 15.573], [-2.538, -0.914, 15.59], [-7.486, 3.498, 15.576], [-5.539, -2.056, 15.6], [-10.492, 2.418, 15.581], [-8.582, -3.136, 15.538], [-13.547, 1.282, 15.542], [-11.614, -4.288, 15.533], [-3.691, 1.807, 15.569], [-8.551, 6.248, 15.535], [-6.707, 0.641, 15.596], [-11.612, 5.116, 15.564], [-9.709, -0.413, 15.647], [-7.83, -5.986, 15.571], [-12.686, -1.548, 15.601], [-10.845, -7.12, 15.574], [-5.531, 7.368, 15.582], [-2.455, 2.226, 12.828], [-7.368, 6.675, 12.828], [-5.478, 1.113, 12.828], [-10.391, 5.563, 12.828], [-8.501, 0.001, 12.828], [-6.612, -5.562, 12.828], [-11.524, -1.112, 12.828], [-9.635, -6.674, 12.828], [-14.548, -2.224, 12.828], [-5.667, 4.172, 12.827], [-3.778, -1.39, 12.827], [-8.69, 3.059, 12.827], [-6.801, -2.503, 12.827], [-11.713, 1.947, 12.827], [-9.824, -3.615, 12.827], [-14.736, 0.834, 12.827], [-12.847, -4.728, 12.827], [-0.754, -0.278, 12.827], [-4.91, 4.451, 9.879], [-3.02, -1.111, 9.879], [-7.933, 3.339, 9.879], [-6.044, -2.224, 9.879], [-10.956, 2.226, 9.879], [-9.067, -3.336, 9.879], [-13.98, 1.114, 9.879], [-12.09, -4.448, 9.879], [-17.003, 0.001, 9.879], [-8.122, 6.397, 9.878], [-6.232, 0.835, 9.878], [-11.145, 5.285, 9.878], [-9.256, -0.277, 9.878], [-7.366, -5.84, 9.878], [-12.279, -1.39, 9.878], [-10.389, -6.952, 9.878], [-15.302, -2.502, 9.878], [-3.209, 1.948, 9.878], [-7.365, 6.677, 7.0], [-5.476, 1.114, 7.0], [-10.388, 5.564, 7.0], [-8.499, 0.002, 7.0], [-6.609, -5.56, 7.0], [-11.522, -1.11, 7.0], [-9.632, -6.673, 7.0], [-14.545, -2.223, 7.0], [-2.452, 2.227, 7.0], [-3.775, -1.389, 7.0], [-8.687, 3.061, 7.0], [-6.798, -2.502, 7.0], [-11.711, 1.948, 7.0], [-9.821, -3.614, 7.0], [-14.734, 0.836, 7.0], [-12.844, -4.726, 7.0], [-0.752, -0.277, 7.0], [-5.664, 4.173, 7.0]]}, "structure_after_dft": {"cell_A": [[-6.802, 10.012, 0.0], [-10.203, -10.012, 0.0], [0.0, 0.0, 31.559]], "symbols": ["Ti", "Ti", "S", "S", "S", "S", "S", "S", "Ti", "Ti", "S", "S", "S", "S", "S", "S", "Ti", "Ti", "S", "S", "S", "S", "S", "S", "Ti", "Ti", "S", "S", "S", "S", "S", "S", "Ti", "Ti", "S", "S", "S", "S", "S", "S", "Ti", "Ti", "S", "S", "S", "S", "S", "S", "Ti", "Ti", "S", "S", "S", "S", "S", "S", "Ti", "Ti", "S", "S", "S", "S", "S", "S", "Ti", "Ti", "S", "S", "S", "S", "S", "S", "Ti", "Ti", "S", "S", "S", "S", "S", "S", "Sn", "Sn", "Sn", "Sn", "Sn", "Sn", "Sn", "Sn", "Sn", "Sn", "Sn", "Sn", "Sn", "Sn", "Sn", "Sn", "Sn", "Sn", "Sn", "Sn", "Sn", "Sn", "Sn", "Sn", "Sn", "Sn", "Sn", "Sn", "Sn", "Sn", "Sn", "Sn", "Sn", "Sn", "Sn", "Sn", "Sn", "Sn", "Sn", "Sn", "Sn", "Sn", "Sn", "Sn", "Sn", "Sn", "Sn", "Sn", "Sn", "Sn", "Sn", "Sn", "Sn", "Sn", "Sn", "Sn", "Sn", "Sn", "Sn", "Sn", "Sn", "Sn", "Sn", "Sn", "Sn", "Sn", "Sn", "Sn", "Sn", "Sn", "Sn", "Sn"], "positions_A": [[-19.921, -1.219, 23.052], [-18.218, 1.286, 20.399], [-19.915, 0.248, 18.913], [-18.22, -0.201, 24.553], [-19.922, 2.288, 18.855], [-18.218, 2.77, 24.554], [-19.918, 1.288, 22.162], [-18.218, -1.22, 21.279], [-16.519, -6.224, 23.051], [-14.822, -3.724, 20.397], [-16.52, -4.738, 18.874], [-14.819, -5.207, 24.553], [-16.52, -2.697, 18.882], [-14.818, -2.238, 24.554], [-16.521, -3.721, 22.158], [-14.815, -6.224, 21.277], [-16.519, -1.22, 23.055], [-14.811, 1.285, 20.402], [-16.52, 0.27, 18.866], [-14.818, -0.202, 24.556], [-16.515, 2.31, 18.887], [-14.82, 2.77, 24.551], [-16.519, 1.282, 22.159], [-14.82, -1.219, 21.28], [-16.52, 3.786, 23.05], [-14.825, 6.292, 20.395], [-16.52, 5.264, 18.888], [-14.82, 4.805, 24.552], [-16.525, 7.306, 18.871], [-14.819, 7.774, 24.553], [-16.52, 6.291, 22.158], [-14.817, 3.788, 21.277], [-13.118, -6.224, 23.055], [-11.418, -3.723, 20.398], [-13.113, -4.737, 18.864], [-11.416, -5.206, 24.552], [-13.126, -2.697, 18.892], [-11.417, -2.237, 24.553], [-13.119, -3.724, 22.158], [-11.421, -6.226, 21.276], [-13.118, -1.22, 23.054], [-11.418, 1.282, 20.403], [-13.116, 0.262, 18.9], [-11.416, -0.202, 24.553], [-13.112, 2.305, 18.89], [-11.418, 2.77, 24.554], [-13.117, 1.285, 22.164], [-11.417, -1.22, 21.28], [-13.118, 3.788, 23.053], [-11.42, 6.29, 20.396], [-13.119, 5.276, 18.871], [-11.418, 4.806, 24.553], [-13.121, 7.316, 18.873], [-11.418, 7.774, 24.552], [-13.12, 6.291, 22.156], [-11.418, 3.787, 21.277], [-9.716, -1.218, 23.053], [-8.009, 1.285, 20.4], [-9.71, 0.254, 18.893], [-8.016, -0.202, 24.554], [-9.719, 2.294, 18.869], [-8.015, 2.77, 24.552], [-9.714, 1.285, 22.16], [-8.014, -1.218, 21.276], [-9.718, 3.787, 23.054], [-8.023, 6.288, 20.397], [-9.722, 5.266, 18.877], [-8.016, 4.806, 24.552], [-9.722, 7.308, 18.888], [-8.018, 7.775, 24.553], [-9.719, 6.289, 22.159], [-8.019, 3.787, 21.278], [-6.316, -1.22, 23.054], [-4.611, 1.286, 20.404], [-6.311, 0.284, 18.858], [-4.614, -0.202, 24.553], [-6.311, 2.325, 18.913], [-4.616, 2.77, 24.552], [-6.315, 1.282, 22.162], [-4.618, -1.218, 21.278], [0.613, 0.212, 15.568], [-4.344, 4.656, 15.544], [-2.413, -0.89, 15.563], [-7.358, 3.518, 15.56], [-5.4, -2.011, 15.565], [-10.357, 2.45, 15.542], [-8.449, -3.093, 15.518], [-13.406, 1.329, 15.513], [-11.494, -4.254, 15.516], [-3.83, 1.737, 15.52], [-8.67, 6.194, 15.514], [-6.86, 0.579, 15.544], [-11.744, 5.07, 15.536], [-9.877, -0.479, 15.585], [-7.96, -6.029, 15.555], [-12.842, -1.597, 15.568], [-10.985, -7.172, 15.548], [-5.67, 7.316, 15.543], [-2.455, 2.226, 12.835], [-7.368, 6.675, 12.835], [-5.478, 1.113, 12.835], [-10.391, 5.563, 12.835], [-8.501, 0.001, 12.835], [-6.612, -5.562, 12.835], [-11.524, -1.112, 12.835], [-9.635, -6.674, 12.835], [-14.548, -2.224, 12.835], [-5.667, 4.172, 12.835], [-3.778, -1.39, 12.835], [-8.69, 3.059, 12.835], [-6.801, -2.503, 12.835], [-11.713, 1.947, 12.835], [-9.824, -3.615, 12.835], [-14.736, 0.834, 12.835], [-12.847, -4.728, 12.835], [-0.754, -0.278, 12.835], [-4.91, 4.451, 9.886], [-3.02, -1.111, 9.886], [-7.933, 3.339, 9.886], [-6.044, -2.224, 9.886], [-10.956, 2.226, 9.886], [-9.067, -3.336, 9.886], [-13.98, 1.114, 9.886], [-12.09, -4.448, 9.886], [-17.003, 0.001, 9.886], [-8.122, 6.397, 9.885], [-6.232, 0.835, 9.885], [-11.145, 5.285, 9.885], [-9.256, -0.277, 9.885], [-7.366, -5.84, 9.885], [-12.279, -1.39, 9.885], [-10.389, -6.952, 9.885], [-15.302, -2.502, 9.885], [-3.209, 1.948, 9.885], [-7.365, 6.677, 7.02], [-5.476, 1.114, 7.02], [-10.388, 5.564, 7.02], [-8.499, 0.002, 7.02], [-6.609, -5.56, 7.02], [-11.522, -1.11, 7.02], [-9.632, -6.673, 7.02], [-14.545, -2.223, 7.02], [-2.452, 2.227, 7.02], [-3.775, -1.389, 7.02], [-8.687, 3.061, 7.02], [-6.798, -2.502, 7.02], [-11.711, 1.948, 7.02], [-9.821, -3.614, 7.02], [-14.734, 0.836, 7.02], [-12.844, -4.726, 7.02], [-0.752, -0.277, 7.02], [-5.664, 4.173, 7.02]]}}, {"contact_thickness": "5 planes", "contact_strains": [0.0247, -0.0037], "area_A2": 170.26, "weight": 0.5, "values": {"electron_barrier_eV": 0.237, "hole_barrier_eV": 0.878, "work_function_of_slab_underside_eV": 4.215, "vacuum_level_change_on_adding_sheet_eV": 0.752, "rigid_work_of_separation_J_per_m2": 0.441, "spacing_between_outer_planes_A": 3.282}, "largest_force_eV_per_A": 0.012, "structure_from_learned_potential": {"cell_A": [[-6.802, 10.012, 0.0], [-10.203, -10.012, 0.0], [0.0, 0.0, 34.473]], "symbols": ["Ti", "Ti", "S", "S", "S", "S", "S", "S", "Ti", "Ti", "S", "S", "S", "S", "S", "S", "Ti", "Ti", "S", "S", "S", "S", "S", "S", "Ti", "Ti", "S", "S", "S", "S", "S", "S", "Ti", "Ti", "S", "S", "S", "S", "S", "S", "Ti", "Ti", "S", "S", "S", "S", "S", "S", "Ti", "Ti", "S", "S", "S", "S", "S", "S", "Ti", "Ti", "S", "S", "S", "S", "S", "S", "Ti", "Ti", "S", "S", "S", "S", "S", "S", "Ti", "Ti", "S", "S", "S", "S", "S", "S", "Sn", "Sn", "Sn", "Sn", "Sn", "Sn", "Sn", "Sn", "Sn", "Sn", "Sn", "Sn", "Sn", "Sn", "Sn", "Sn", "Sn", "Sn", "Sn", "Sn", "Sn", "Sn", "Sn", "Sn", "Sn", "Sn", "Sn", "Sn", "Sn", "Sn", "Sn", "Sn", "Sn", "Sn", "Sn", "Sn", "Sn", "Sn", "Sn", "Sn", "Sn", "Sn", "Sn", "Sn", "Sn", "Sn", "Sn", "Sn", "Sn", "Sn", "Sn", "Sn", "Sn", "Sn", "Sn", "Sn", "Sn", "Sn", "Sn", "Sn", "Sn", "Sn", "Sn", "Sn", "Sn", "Sn", "Sn", "Sn", "Sn", "Sn", "Sn", "Sn", "Sn", "Sn", "Sn", "Sn", "Sn", "Sn", "Sn", "Sn", "Sn", "Sn", "Sn", "Sn", "Sn", "Sn", "Sn", "Sn", "Sn", "Sn"], "positions_A": [[-19.886, -1.221, 25.973], [-18.189, 1.281, 23.308], [-19.876, 0.225, 21.842], [-18.189, -0.207, 27.468], [-19.905, 2.265, 21.739], [-18.184, 2.764, 27.47], [-19.883, 1.288, 25.064], [-18.18, -1.22, 24.2], [-16.483, -6.227, 25.974], [-14.786, -3.718, 23.307], [-16.484, -4.738, 21.793], [-14.789, -5.213, 27.472], [-16.488, -2.697, 21.779], [-14.783, -2.243, 27.468], [-16.485, -3.722, 25.062], [-14.776, -6.224, 24.201], [-16.484, -1.222, 25.979], [-14.779, 1.282, 23.313], [-16.483, 0.282, 21.729], [-14.786, -0.208, 27.472], [-16.493, 2.322, 21.818], [-14.785, 2.763, 27.466], [-16.485, 1.275, 25.06], [-14.786, -1.218, 24.2], [-16.486, 3.783, 25.974], [-14.79, 6.298, 23.306], [-16.484, 5.258, 21.809], [-14.79, 4.798, 27.469], [-16.497, 7.297, 21.78], [-14.784, 7.769, 27.469], [-16.484, 6.288, 25.065], [-14.781, 3.787, 24.203], [-13.083, -6.226, 25.982], [-11.385, -3.721, 23.312], [-13.074, -4.732, 21.768], [-11.384, -5.213, 27.47], [-13.096, -2.691, 21.808], [-11.381, -2.241, 27.467], [-13.084, -3.726, 25.064], [-11.39, -6.228, 24.199], [-13.084, -1.222, 25.976], [-11.386, 1.281, 23.315], [-13.073, 0.268, 21.806], [-11.385, -0.207, 27.469], [-13.09, 2.31, 21.815], [-11.383, 2.765, 27.472], [-13.083, 1.284, 25.069], [-11.381, -1.219, 24.204], [-13.083, 3.786, 25.98], [-11.386, 6.292, 23.307], [-13.086, 5.285, 21.772], [-11.387, 4.8, 27.473], [-13.087, 7.326, 21.779], [-11.381, 7.77, 27.466], [-13.085, 6.289, 25.061], [-11.383, 3.786, 24.202], [-9.68, -1.22, 25.976], [-7.979, 1.282, 23.309], [-9.674, 0.243, 21.788], [-7.984, -0.208, 27.472], [-9.698, 2.285, 21.766], [-7.979, 2.764, 27.467], [-9.679, 1.283, 25.063], [-7.978, -1.218, 24.197], [-9.684, 3.784, 25.98], [-7.988, 6.292, 23.309], [-9.682, 5.257, 21.796], [-7.984, 4.799, 27.468], [-9.696, 7.297, 21.796], [-7.983, 7.77, 27.466], [-9.684, 6.286, 25.064], [-7.987, 3.786, 24.203], [-6.282, -1.223, 25.979], [-4.58, 1.284, 23.314], [-6.275, 0.306, 21.731], [-4.583, -0.207, 27.469], [-6.286, 2.345, 21.852], [-4.582, 2.764, 27.468], [-6.281, 1.277, 25.064], [-4.586, -1.219, 24.2], [0.477, 0.168, 18.573], [-4.473, 4.631, 18.494], [-2.54, -0.915, 18.514], [-7.484, 3.499, 18.498], [-5.536, -2.055, 18.527], [-10.488, 2.415, 18.501], [-8.575, -3.137, 18.461], [-13.545, 1.278, 18.47], [-11.612, -4.29, 18.46], [-3.692, 1.805, 18.489], [-8.55, 6.247, 18.462], [-6.715, 0.64, 18.519], [-11.606, 5.115, 18.493], [-9.717, -0.42, 18.57], [-7.822, -5.988, 18.496], [-12.693, -1.555, 18.523], [-10.836, -7.12, 18.499], [-5.539, 7.363, 18.513], [-2.455, 2.226, 15.753], [-7.368, 6.675, 15.753], [-5.478, 1.113, 15.753], [-10.391, 5.563, 15.753], [-8.501, 0.001, 15.753], [-6.612, -5.562, 15.753], [-11.524, -1.112, 15.753], [-9.635, -6.674, 15.753], [-14.548, -2.224, 15.753], [-5.667, 4.172, 15.752], [-3.778, -1.39, 15.752], [-8.69, 3.059, 15.752], [-6.801, -2.503, 15.752], [-11.713, 1.947, 15.752], [-9.824, -3.615, 15.752], [-14.736, 0.834, 15.752], [-12.847, -4.728, 15.752], [-0.754, -0.278, 15.752], [-4.91, 4.451, 12.802], [-3.02, -1.111, 12.802], [-7.933, 3.339, 12.802], [-6.044, -2.224, 12.802], [-10.956, 2.226, 12.802], [-9.067, -3.336, 12.802], [-13.98, 1.114, 12.802], [-12.09, -4.448, 12.802], [-17.003, 0.001, 12.802], [-8.122, 6.397, 12.801], [-6.232, 0.835, 12.801], [-11.145, 5.285, 12.801], [-9.256, -0.277, 12.801], [-7.366, -5.84, 12.801], [-12.279, -1.39, 12.801], [-10.389, -6.952, 12.801], [-15.302, -2.502, 12.801], [-3.209, 1.948, 12.801], [-7.365, 6.677, 9.881], [-5.476, 1.114, 9.881], [-10.388, 5.564, 9.881], [-8.499, 0.002, 9.881], [-6.609, -5.56, 9.881], [-11.522, -1.11, 9.881], [-9.632, -6.673, 9.881], [-14.545, -2.223, 9.881], [-2.452, 2.227, 9.881], [-3.775, -1.389, 9.88], [-8.687, 3.061, 9.88], [-6.798, -2.502, 9.88], [-11.711, 1.948, 9.88], [-9.821, -3.614, 9.88], [-14.734, 0.836, 9.88], [-12.844, -4.726, 9.88], [-0.752, -0.277, 9.88], [-5.664, 4.173, 9.88], [-3.018, -1.11, 7.0], [-7.93, 3.34, 7.0], [-6.041, -2.222, 7.0], [-10.954, 2.228, 7.0], [-9.064, -3.335, 7.0], [-13.977, 1.115, 7.0], [-12.087, -4.447, 7.0], [-17.0, 0.003, 7.0], [-4.907, 4.452, 7.0], [-6.23, 0.837, 7.0], [-11.142, 5.286, 7.0], [-9.253, -0.276, 7.0], [-7.364, -5.838, 7.0], [-12.276, -1.388, 7.0], [-10.387, -6.95, 7.0], [-15.299, -2.501, 7.0], [-3.207, 1.949, 7.0], [-8.119, 6.399, 7.0]]}, "structure_after_dft": {"cell_A": [[-6.802, 10.012, 0.0], [-10.203, -10.012, 0.0], [0.0, 0.0, 34.473]], "symbols": ["Ti", "Ti", "S", "S", "S", "S", "S", "S", "Ti", "Ti", "S", "S", "S", "S", "S", "S", "Ti", "Ti", "S", "S", "S", "S", "S", "S", "Ti", "Ti", "S", "S", "S", "S", "S", "S", "Ti", "Ti", "S", "S", "S", "S", "S", "S", "Ti", "Ti", "S", "S", "S", "S", "S", "S", "Ti", "Ti", "S", "S", "S", "S", "S", "S", "Ti", "Ti", "S", "S", "S", "S", "S", "S", "Ti", "Ti", "S", "S", "S", "S", "S", "S", "Ti", "Ti", "S", "S", "S", "S", "S", "S", "Sn", "Sn", "Sn", "Sn", "Sn", "Sn", "Sn", "Sn", "Sn", "Sn", "Sn", "Sn", "Sn", "Sn", "Sn", "Sn", "Sn", "Sn", "Sn", "Sn", "Sn", "Sn", "Sn", "Sn", "Sn", "Sn", "Sn", "Sn", "Sn", "Sn", "Sn", "Sn", "Sn", "Sn", "Sn", "Sn", "Sn", "Sn", "Sn", "Sn", "Sn", "Sn", "Sn", "Sn", "Sn", "Sn", "Sn", "Sn", "Sn", "Sn", "Sn", "Sn", "Sn", "Sn", "Sn", "Sn", "Sn", "Sn", "Sn", "Sn", "Sn", "Sn", "Sn", "Sn", "Sn", "Sn", "Sn", "Sn", "Sn", "Sn", "Sn", "Sn", "Sn", "Sn", "Sn", "Sn", "Sn", "Sn", "Sn", "Sn", "Sn", "Sn", "Sn", "Sn", "Sn", "Sn", "Sn", "Sn", "Sn", "Sn"], "positions_A": [[-19.885, -1.221, 25.948], [-18.184, 1.283, 23.29], [-19.88, 0.241, 21.811], [-18.185, -0.203, 27.448], [-19.895, 2.282, 21.742], [-18.184, 2.768, 27.448], [-19.884, 1.285, 25.056], [-18.182, -1.222, 24.174], [-16.484, -6.227, 25.946], [-14.786, -3.727, 23.291], [-16.483, -4.741, 21.77], [-14.785, -5.209, 27.448], [-16.478, -2.7, 21.774], [-14.783, -2.24, 27.448], [-16.485, -3.724, 25.054], [-14.779, -6.226, 24.172], [-16.484, -1.221, 25.951], [-14.776, 1.283, 23.294], [-16.486, 0.268, 21.754], [-14.783, -0.205, 27.451], [-16.487, 2.309, 21.781], [-14.785, 2.767, 27.446], [-16.485, 1.28, 25.053], [-14.785, -1.22, 24.174], [-16.485, 3.784, 25.946], [-14.789, 6.291, 23.289], [-16.484, 5.259, 21.787], [-14.785, 4.802, 27.447], [-16.487, 7.3, 21.764], [-14.784, 7.772, 27.448], [-16.483, 6.289, 25.054], [-14.782, 3.786, 24.173], [-13.083, -6.227, 25.951], [-11.382, -3.725, 23.292], [-13.074, -4.738, 21.756], [-11.381, -5.209, 27.446], [-13.088, -2.697, 21.791], [-11.382, -2.239, 27.448], [-13.083, -3.726, 25.055], [-11.387, -6.228, 24.17], [-13.083, -1.222, 25.95], [-11.384, 1.279, 23.295], [-13.081, 0.261, 21.79], [-11.381, -0.204, 27.448], [-13.082, 2.305, 21.787], [-11.383, 2.768, 27.449], [-13.083, 1.283, 25.06], [-11.382, -1.222, 24.175], [-13.083, 3.785, 25.949], [-11.383, 6.288, 23.29], [-13.083, 5.277, 21.764], [-11.383, 4.804, 27.449], [-13.081, 7.317, 21.768], [-11.382, 7.772, 27.447], [-13.084, 6.289, 25.052], [-11.383, 3.784, 24.172], [-9.68, -1.22, 25.949], [-7.975, 1.283, 23.292], [-9.674, 0.248, 21.785], [-7.981, -0.204, 27.449], [-9.692, 2.289, 21.758], [-7.98, 2.768, 27.447], [-9.68, 1.282, 25.055], [-7.979, -1.221, 24.171], [-9.683, 3.785, 25.95], [-7.986, 6.286, 23.291], [-9.686, 5.262, 21.775], [-7.981, 4.803, 27.446], [-9.683, 7.304, 21.782], [-7.982, 7.773, 27.449], [-9.683, 6.287, 25.055], [-7.985, 3.785, 24.173], [-6.281, -1.222, 25.95], [-4.578, 1.283, 23.295], [-6.277, 0.283, 21.75], [-4.579, -0.204, 27.448], [-6.282, 2.325, 21.808], [-4.582, 2.767, 27.446], [-6.281, 1.279, 25.057], [-4.583, -1.221, 24.174], [0.483, 0.17, 18.522], [-4.475, 4.617, 18.5], [-2.544, -0.931, 18.52], [-7.477, 3.489, 18.513], [-5.523, -2.048, 18.514], [-10.467, 2.41, 18.493], [-8.564, -3.136, 18.453], [-13.52, 1.286, 18.452], [-11.612, -4.288, 18.452], [-3.704, 1.782, 18.457], [-8.558, 6.234, 18.454], [-6.753, 0.624, 18.477], [-11.621, 5.109, 18.485], [-9.762, -0.446, 18.54], [-7.829, -5.994, 18.505], [-12.727, -1.56, 18.525], [-10.845, -7.124, 18.503], [-5.552, 7.355, 18.5], [-2.455, 2.226, 15.737], [-7.368, 6.675, 15.737], [-5.478, 1.113, 15.737], [-10.391, 5.563, 15.737], [-8.501, 0.001, 15.737], [-6.612, -5.562, 15.737], [-11.524, -1.112, 15.737], [-9.635, -6.674, 15.737], [-14.548, -2.224, 15.737], [-5.667, 4.172, 15.736], [-3.778, -1.39, 15.736], [-8.69, 3.059, 15.736], [-6.801, -2.503, 15.736], [-11.713, 1.947, 15.736], [-9.824, -3.615, 15.736], [-14.736, 0.834, 15.736], [-12.847, -4.728, 15.736], [-0.754, -0.278, 15.736], [-4.91, 4.451, 12.83], [-3.02, -1.111, 12.83], [-7.933, 3.339, 12.83], [-6.044, -2.224, 12.83], [-10.956, 2.226, 12.83], [-9.067, -3.336, 12.83], [-13.98, 1.114, 12.83], [-12.09, -4.448, 12.83], [-17.003, 0.001, 12.83], [-8.122, 6.397, 12.829], [-6.232, 0.835, 12.829], [-11.145, 5.285, 12.829], [-9.256, -0.277, 12.829], [-7.366, -5.84, 12.829], [-12.279, -1.39, 12.829], [-10.389, -6.952, 12.829], [-15.302, -2.502, 12.829], [-3.209, 1.948, 12.829], [-7.365, 6.677, 9.921], [-5.476, 1.114, 9.921], [-10.388, 5.564, 9.921], [-8.499, 0.002, 9.921], [-6.609, -5.56, 9.921], [-11.522, -1.11, 9.921], [-9.632, -6.673, 9.921], [-14.545, -2.223, 9.921], [-2.452, 2.227, 9.921], [-3.775, -1.389, 9.92], [-8.687, 3.061, 9.92], [-6.798, -2.502, 9.92], [-11.711, 1.948, 9.92], [-9.821, -3.614, 9.92], [-14.734, 0.836, 9.92], [-12.844, -4.726, 9.92], [-0.752, -0.277, 9.92], [-5.664, 4.173, 9.92], [-3.018, -1.11, 7.047], [-7.93, 3.34, 7.047], [-6.041, -2.222, 7.047], [-10.954, 2.228, 7.047], [-9.064, -3.335, 7.047], [-13.977, 1.115, 7.047], [-12.087, -4.447, 7.047], [-17.0, 0.003, 7.047], [-4.907, 4.452, 7.047], [-6.23, 0.837, 7.047], [-11.142, 5.286, 7.047], [-9.253, -0.276, 7.047], [-7.364, -5.838, 7.047], [-12.276, -1.388, 7.047], [-10.387, -6.95, 7.047], [-15.299, -2.501, 7.047], [-3.207, 1.949, 7.047], [-8.119, 6.399, 7.047]]}}], "notes_on_the_results": {"notes": ["in the slab's own method the sheet's conduction edge lies at −0.14 eV from the Fermi level, so with 0.1 eV of smearing electrons enter that band and hold the Fermi level there; the electron barrier uses HSE06's edge with its spin–orbit shift, which lies at +0.37 eV from that one"]}, "run_times": ["starting structure from the learned potential PET-MAD, 2 runs (152 to 170 atoms): 71 to 108 s each on 16 vCPUs (Intel Xeon).", "r²SCAN+rVV10 relaxation in our DFT code, 2 runs (152 to 170 atoms): 706 to 1,149 s each on 60 vCPUs (AMD EPYC, Intel Xeon).", "r²SCAN+rVV10 single point in our DFT code, 2 runs (152 to 170 atoms): 251 to 444 s each on 60 vCPUs (AMD EPYC).", "r²SCAN+rVV10 single points on the whole and its two parts in our DFT code, 2 runs (152 to 170 atoms): 288 to 461 s each on 60 vCPUs (AMD EPYC, Intel Xeon)."]}